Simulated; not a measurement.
{"title": "SnF₄ leaving (*Si)SnF₃, with a neighbour's F, on Si(100)-(2×1), with one F on each dimer atom (after 2 F₂)", "sort": "elimination of a saturated product", "process": "chemical etching, by neutral molecules or atoms in a vacuum, with no ions, light or solvent", "equation": "(*Si)SnF₃ + *Si–F → *Si + *Si + SnF₄(g)", "notation": "A star marks an atom that is bound to the rest of the solid, a dot a dangling bond, and (g) one molecule or atom in the gas.", "surface": "Si(100)-(2×1), with one F on each dimer atom. Sn took the place of the reacting Si atom. The surface had already been through (*Si)₂(*SiF)SnF + F₂(g) → (*Si)₂SnF₂ + *SiF₂. Then came (*Si)₂SnF₂ + F₂(g) → (*Si)SnF₃ + *SiF. Each earlier step gave the lowest such product that a search found, whatever its barrier.", "series": [{"series": "A surface atom takes a neighbour's end group (the surface: Si(100)-(2×1), with one F on each dimer atom; the site: 1; the atom's end groups: F₃; the atom's bonds to the solid: 1; the earlier steps: 2 × F₂; the group that moves: F)", "what_changes": "the reacting element", "here": "Sn"}, {"series": "A surface atom takes a neighbour's end group (the surface: Si(100)-(2×1), with one X on each dimer atom; the site: 1; the atom's end groups: X₃; the atom's bonds to the solid: 1; the earlier steps: 2 × X₂; the reacting element: Sn; the group that moves: X)", "what_changes": "the halogen X", "here": "F"}], "method": {"slab": "The slab was cut from the bulk crystal, with 7 atomic layers and an H-capped back. The lowest 2 layers and their H are held. For this record DFT relaxed all but the 32 held atoms of the slab's 84 (SnSi₅₅H₁₆F₁₂), in a periodic cell of 10.87 by 10.87 Å at 90° (1.18 nm²) that is 25 Å high. The cell's sides and the held atoms' places were set beforehand, with our DFT code, another plane-wave PAW code.", "dft": "Plane-wave PAW DFT in VASP 6.6.1, with a cutoff of 500 eV, a 2×2 mesh of k-points shifted from Γ by 0.5 and 0.5 of a step, Gaussian smearing of 0.01 eV and a dipole correction. Each gas is one molecule in a box, at the same cutoff. The PAW datasets are VASP's F_GW_new, H_GW, Si and Sn_d, whose projectors are applied in real space on slabs. Structures were converged on r²SCAN+rVV10's own forces, to 0.03 eV/Å unless a doubt says otherwise, by our optimiser, in which a learned potential only chooses the next point. Each energy is then a single point from a fresh start, with its total moment held at a whole number. Where a closed shell on a slab had orbitals that polarise easily, or a narrow gap, a start with opposed moments was tried too, and a triplet if that won, if the gap was narrow or, in r²SCAN+rVV10, if one atom had filled and empty levels close together. A molecule with a small gap was tried at other total moments. Other methods began from r²SCAN+rVV10's moments, and on a slab kept an open shell's total. The lowest state is given, and that search can miss a lower one. The values in HSE06-D3(BJ), rev-vdW-DF2 and RPBE are such single points on r²SCAN+rVV10's structures, and not those methods' own minima or saddles. RPBE has no dispersion term, so can put a state that dispersion binds, as it does a large adsorbed molecule, far too high. The values on a finer k-mesh are single points on the same structures. Short launches in RPBE start each run, seed its spins, and print the charges of r²SCAN+rVV10's orbitals, which they then hold still. Their energies and forces, of which VASP can warn, aren't used. HSE06's exact exchange is on VASP's coarser grid (PRECFOCK = Fast), which by an estimate puts about 1% of such cases off by 0.02 to 0.05 eV, or over 10% of a small value.", "search": "Paths were searched with the potential PET-MAD (PET-MAD-S 1.6, learned from r²SCAN without spin), with D3(BJ) added. From 3 choices of reacting atoms it relaxed 240 poses with the bonds half made, tried to climb from 10 of them to saddles, and drove the bonds from 78 other starts, and found 0 paths. A path, or another reaction altogether, may exist. Beside those counts, a second search from 24 new starts, with another learned potential, offered DFT no further path. The lowest product was also sought by a second search, from new starts.", "zero_point_terms": "They are harmonic, from the vibrations of 13 atoms at and around the reacting bonds, with all the others held. DFT's are from central differences of 0.03 Å, which soften the turning of an X–H, so that a free H₂'s or HF's reads up to about 200i cm⁻¹. "}, "known_errors": ["Against seven measured activation energies of eliminations from silanes, halodisilanes and germanes in the gas, r²SCAN+rVV10 with zero-point terms was off by 0.18 eV on average (8%), and missed our mark on the changes between like reactions (0.28 eV off, or about 100% of their mean size). On those molecules ωB97M-V (7%) and CCSD(T) (5%) met our marks. Taking SiF₂, SiCl₂, GeCl₂ or GeBr₂ out of a whole dimer on a perfect (100) terrace needed about twice the energy that their measured desorption temperatures imply (2.1 eV or 93% more, for an assumed prefactor of 10¹⁴ per second), which missed our mark, so a real face probably loses them by another route. These checks, and any counts of repeated searches, are from calculations in our DFT code, another code. The quickest 26 of 28 steps that were searched afresh in both codes had the same sort of outcome, though in one a search found only a part of the path. Their r²SCAN+rVV10 barriers and other energies differed by a mean 0.018 eV (under 2%), and by at most 0.05 eV but for two reaction energies (0.13 and 0.28 eV), whose searches probably found different products. The other 2 weren't compared.", "In a random 44 steps with a whole barrier, a harder search from another seed moved that by a mean 0.04 eV (3%), and lowered no highest saddle by over 0.05 eV, but in two it found only a barrier 0.3 or 0.5 eV (5 or 48%) higher. Of eight with a partial or stray path, it lowered one by 1.05 eV (75% of those barriers' mean). Of 11 with no barrier, it gave a saddle in one. ", "Energies are electronic ones, extrapolated to no smearing, with no zero-point, thermal or entropy terms and no spin–orbit coupling. They hold for this slab and coverage, and the slab's size wasn't varied for this case.", "A surface that earlier steps prepared may not be in its lowest form. ", "The earlier steps leave the group in a pit, where its neighbours' new atoms can press on it, and its leaving relieves that strain. "], "reacting_bonds": {"mechanism_searched": "The reacting Sn atom takes F from a nearby atom, and leaves. The two atoms that lose a bond are free to join.", "where_the_product's_search_began": "from a nearby atom", "bonds_to_form": ["Sn49–F84"], "bonds_to_break": ["Si41–F84", "Sn49–Si48"], "pairs_that_the_search_drew_together": ["Si41–Si48"]}, "outcome": "No path for this step was found, so the barrier is unknown. The search ended thus: “The search with the potential found no path.” The product is the lowest that a separate search with the potential found, relaxed by DFT.", "values": [{"quantity": "barrier", "definition": "No path was found.", "eV": null}, {"quantity": "reaction energy", "definition": "The energy of the products apart less that of the surface before the step. It's negative where the step releases energy. The surface after is the lowest of 2 relaxed forms.", "eV": {"r²SCAN+rVV10": 3.2, "HSE06-D3(BJ)": 3.03, "rev-vdW-DF2": 2.76, "RPBE": 1.4, "r²SCAN+rVV10 on a finer k-mesh": 3.2}, "agreement": "The slab's 3 methods with dispersion agree on the sign, and span 0.44 eV, or 14% of r²SCAN+rVV10's value. RPBE, without dispersion, has the same sign as r²SCAN+rVV10.", "zero_point_term_to_add_eV": {"r²SCAN+rVV10": -0.07}}], "states": {"about": "All of these are r²SCAN+rVV10's, unless a key names another method. An atom's number is its place in the cell, and a bonded neighbour is any atom within about 1.3 times the sum of the covalent radii, which at a saddle can be a mere contact. Energies count from the surface before the step, with any arriving gas far away. A slab's gap and edges are those of the whole thin slab at its k-points, surface states and underside included, so they aren't the material's own. Those points omit Γ, so they can overstate even the slab's gap, and serve only to compare states. Where a molecule has no bound empty level, its LUMO is a state of its box. The dipole is the whole cell's, and is positive where its positive end is on top. Bader's charges are left out where their basins were doubtful, and on a slab with covalent bonds between like atoms, where their signs can mislead. Hirshfeld's are on another scale, and are usually several times smaller. ", "in_order": [{"state": "the surface before the step", "is": "a minimum", "energy_eV": 0.0, "lengths_Å": {"Sn49–F84": 2.42, "Si41–F84": 1.66, "Sn49–Si48": 2.57, "Si41–Si48": 4.22}, "bonded_neighbours_Å": {"Si41": "F84 1.66, Si50 2.33, Si37 2.33, Si34 2.37", "Si48": "Si56 2.34, Si36 2.34, Si33 2.36, Sn49 2.57", "Sn49": "F73 1.90, F83 1.95, F81 1.97, F84 2.42, Si48 2.57", "F84": "Si41 1.66, Sn49 2.42"}, "hirshfeld_charges_e": {"Si41": 0.16, "Si48": 0.0, "Sn49": 0.63, "F84": -0.14}, "gap_eV": {"r²SCAN+rVV10": 1.63, "HSE06-D3(BJ)": 2.09}, "band_edges_from_the_vacuum_eV": {"r²SCAN+rVV10": {"highest_filled": -7.17, "lowest_empty": -5.54}, "HSE06-D3(BJ)": {"highest_filled": -7.54, "lowest_empty": -5.46}}, "dipole_e_Å": -1.26}, {"state": "the surface after the step", "is": "a minimum", "lengths_Å": {"Si41–Si48": 3.06}, "bonded_neighbours_Å": {"Si41": "Si37 2.36, Si34 2.38, Si50 2.46", "Si48": "Si36 2.36, Si33 2.38, Si56 2.46"}, "hirshfeld_charges_e": {"Si41": 0.03, "Si48": 0.03}, "gap_eV": {"r²SCAN+rVV10": 0.92, "HSE06-D3(BJ)": 1.33}, "band_edges_from_the_vacuum_eV": {"r²SCAN+rVV10": {"highest_filled": -6.7, "lowest_empty": -5.78}, "HSE06-D3(BJ)": {"highest_filled": -7.04, "lowest_empty": -5.71}}, "dipole_e_Å": -0.92}, {"state": "the leaving gas", "is": "a molecule of SnF₄", "lengths_Å": {"Sn49–F84": 1.89}, "bonded_neighbours_Å": {"Sn49": "F81 1.89, F73 1.89, F84 1.89, F83 1.89", "F84": "Sn49 1.89"}, "hirshfeld_charges_e": {"Sn49": 0.98, "F84": -0.25}, "homo_lumo_gap_eV": {"r²SCAN+rVV10": 6.32, "HSE06-D3(BJ)": 7.86}}]}, "structures": {"about": "Positions in Å of the reacting groups and the atoms that hold them, with the vacuum along +z. The minima and saddles are r²SCAN+rVV10's. The slab is periodic in its plane, so two bonded atoms may be printed a cell apart.", "the surface before the step": "Si33 -0.08 5.43 12.44; Si34 2.69 8.13 12.48; Si36 2.79 2.77 12.31; Si37 5.49 5.45 12.21; Si41 4.26 6.81 13.66; Si48 1.22 3.88 13.65; Sn49 1.59 5.30 15.77; Si50 5.97 7.71 14.95; Si56 0.41 2.08 14.91; F73 2.40 5.16 17.47; F81 1.88 7.20 15.35; F83 -0.32 5.57 16.11; F84 3.71 5.58 14.63", "the surface after the step": "Si33 0.03 5.46 12.47; Si34 2.69 8.13 12.47; Si36 2.76 2.78 12.27; Si37 5.37 5.39 12.27; Si41 3.85 6.47 13.72; Si48 1.69 4.30 13.72; Si50 5.74 7.49 14.92; Si56 0.66 2.41 14.92"}, "run_times": ["r²SCAN+rVV10 relaxation in VASP, with the learned potential PET-MAD choosing the steps, 2 runs (80 atoms): 770 to 853 s each on 16 vCPUs (AMD EPYC).", "r²SCAN+rVV10 single point in VASP, after a rough start in RPBE, 12 runs (79 to 84 atoms): 209 to 2,315 s each on 32 vCPUs (AMD EPYC, Intel Xeon).", "search for the lowest product with the learned potential PET-MAD and D3(BJ), 3 runs (82 to 84 atoms): 100 to 311 s each on 16 vCPUs (AMD EPYC, Intel Xeon).", "r²SCAN+rVV10 relaxation of a molecule in VASP, with the learned potential PET-MAD choosing the steps, 3 runs (2 to 5 atoms): 109 to 123 s each on 8 vCPUs (AMD EPYC).", "r²SCAN+rVV10 single point of a molecule in VASP, after a rough start in RPBE, 4 runs (2 to 5 atoms): 51 to 146 s each on 8 vCPUs (AMD EPYC, Intel Xeon).", "r²SCAN+rVV10 relaxation in VASP, with the learned potential PET-MAD choosing the steps, 8 runs (79 to 84 atoms): 320 to 865 s each on 32 vCPUs (AMD EPYC).", "relaxations with the learned potential PET-MAD and D3(BJ) (84 atoms): 419 s on 8 vCPUs (AMD EPYC).", "search for the step's paths with the learned potential PET-MAD and D3(BJ), 2 runs (84 atoms): 4,423 to 7,487 s each on 16 vCPUs (AMD EPYC).", "starts for a second search with the learned potential PET-MAD and D3(BJ), 2 runs (84 atoms): 240 to 292 s each on 8 vCPUs (AMD EPYC).", "searches for saddles and their ends with a learned potential, and not DFT, 2 runs (84 atoms): 81 to 149 s each on one shared H100.", "first guesses at the step's saddles with the learned potential PET-MAD and D3(BJ) (84 atoms): 191 s on 16 vCPUs (Intel Xeon).", "relaxations with a learned potential, and not DFT (79 atoms): 5 s on one shared H100.", "checks of the proposed structures with the learned potential PET-MAD and D3(BJ) (84 atoms): 53 s on 8 vCPUs (AMD EPYC).", "rev-vdW-DF2 single point of a molecule in VASP, after a rough start in RPBE (5 atoms): 44 s on 8 vCPUs (AMD EPYC).", "RPBE single point of a molecule in VASP, after a rough start in RPBE (5 atoms): 23 s on 8 vCPUs (Intel Xeon).", "HSE06-D3(BJ) single point of a molecule in VASP, after a rough start in RPBE (5 atoms): 36 s on 8 vCPUs (Intel Xeon).", "rev-vdW-DF2 single point in VASP, after a rough start in RPBE, 2 runs (79 to 84 atoms): 234 to 522 s each on 16 vCPUs (AMD EPYC).", "RPBE single point in VASP, after a rough start in RPBE, 2 runs (79 to 84 atoms): 184 to 385 s each on 16 vCPUs (AMD EPYC).", "HSE06-D3(BJ) single point in VASP, after a rough start in RPBE, 2 runs (79 to 84 atoms): 560 to 1,444 s each on 32 vCPUs (AMD EPYC).", "r²SCAN+rVV10 force constants by finite differences in VASP, 2 runs (79 to 84 atoms): 5,325 to 5,997 s each on 32 vCPUs (AMD EPYC).", "r²SCAN+rVV10 force constants by finite differences in VASP (5 atoms): 1,328 s on 8 vCPUs (Intel Xeon)."]}